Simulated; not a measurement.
{"formula": "LiB13C2", "space_group": "Imma", "property": "orbital make-up of the electronic states", "method": {"name": "r²SCAN, with Löwdin's projections of the states", "program": "our DFT code", "known_error": "In our tests on 61 crystals, our DFT code and VASP agreed within 0.05 eV on a centre and 1 point on a share nine times in ten, but another choice of orbitals often changes a share by 10 to 60% of itself, and typically moves a centre by 0.1 eV, or by 0.3 for an early metal's d and 0.7 for a metal's p."}, "notes": ["Our DFT code projects the states on free atoms' orbitals, made orthogonal by Löwdin's method, and our own script averages over energy, so counts and shares are approximate.", "A shell's centre is the mean energy of the middle 80% of its filled states, over all its element's atoms, and its marks are the means around their 10% and 90% points. Its count includes its share of the bonds, so a formally empty shell has one too.", "Energies are from the valence-band top, and states are counted down to −17 eV. A shell may have gaps between its marks, so its centre is a mean and needn't be a level. Weight in a distant band can pull a mark far out, and the centre too.", "The shares of the highest filled and the lowest empty state are means over any states that are degenerate with them. Those within 0.3 eV can differ, since a flatter band nearby can outweigh that state.", "The rest of the states lies in shells that aren't named, such as most elements' outer s, or in no orbital, as between the atoms. Most metals' empty p shells aren't projected on, so their neighbours' counts and shares take in part of that weight.", "The remaining notes are on the crystal's structure and ground state.", "The gap in r²SCAN is typically 20 to 30% too narrow, by our tests."], "values": {"filled_shells": {"B 2p": {"electrons_per_atom": 2.3, "centre_eV": null, "lower_mark_eV": null, "upper_mark_eV": -0.9}, "C 2p": {"electrons_per_atom": 3.5, "centre_eV": -4.37, "lower_mark_eV": -8.4, "upper_mark_eV": -1.4}}, "shares_within_0.3_eV_of_the_valence_band_top_percent": {"B 2p": 87, "C 2p": 9, "the rest": 4}, "shares_within_0.3_eV_of_the_conduction_band_bottom_percent": {"B 2p": 80, "C 2p": 3, "the rest": 17}, "shares_of_the_highest_filled_state_percent": {"B 2p": 87, "C 2p": 8, "the rest": 6}, "shares_of_the_lowest_empty_state_percent": {"B 2p": 84, "C 2p": 3, "the rest": 14}}, "structure": {"cell": {"a": 5.664, "b": 10.81, "c": 8.028}, "sites": [["Li", "4e", 0, 0.25, 0.1962], ["B", "4e", 0, 0.25, 0.8641], ["B", "8h", 0, 0.0738, 0.6772], ["B", "8h", 0, 0.1667, 0.4878], ["B", "16j", 0.1604, 0.0689, 0.3408], ["B", "16j", 0.2469, 0.0717, 0.9485], ["C", "8h", 0, 0.1193, 0.8704]], "relaxed_in": "r²SCAN", "starting_structure": "a calculated one from the Materials Project"}, "ground_state": {"method": "r²SCAN", "program": "our DFT code", "energy_above_hull_meV_per_atom": 0, "magnetic_order": "none"}, "notes_on_the_results": {"notes": ["Part of B 2p lies far down, among the s bands, which pull its lower mark down to −11.8 eV, and can pull its centre too, which comes out at −4.66 eV, so neither is given as a value."]}, "run_times": {"this_property": ["Our DFT code, r²SCAN single point with density of states (32 atoms, 6×6×6 k-mesh, 12×12×12 k-mesh for the density of states): 41 s on 16 vCPUs (AMD EPYC)."]}}